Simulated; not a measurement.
{"formula": "Ba8HfTi7O24", "space_group": "I4mm", "property": "piezoelectric response", "method": {"name": "r²SCAN, from the Berry phases and stresses of strained cells, the Born charges and the vibrations at Γ, at 0 K", "program": "dft", "known_error": "In our tests of r²SCAN on three crystals like wurtzite, d₃₃ was 2 to 20% from the measured one, and a soft crystal's coefficients, or those whose electrons' and atoms' parts largely cancel, can be much further off."}, "notes": ["But for a few atoms, the crystal's cell is nearly 8 copies of a smaller one. The smaller cell's bands and phonon branches are folded into this one's zone, so a gap may be direct, or a state or mode lie at Γ, only by that folding.", "The values leave out spin–orbit coupling.", "The remaining notes are on the crystal's structure and ground state.", "The gap in r²SCAN is typically 20 to 30% too narrow, by our tests."], "structure": {"cell": {"a": 8.004, "c": 16.408}, "sites": [["Ba", "8c", 0.2456, 0.2456, 0], ["Ba", "8c", 0.2483, 0.2483, 0.2525], ["Hf", "2a", 0, 0, 0.6262], ["Ti", "2a", 0, 0, 0.1311], ["Ti", "2a", 0, 0, 0.3797], ["Ti", "2a", 0, 0, 0.877], ["Ti", "4b", 0, 0.5, 0.1319], ["Ti", "4b", 0, 0.5, 0.3809], ["O", "2a", 0, 0, 0.2435], ["O", "2a", 0, 0, 0.4927], ["O", "2a", 0, 0, 0.7496], ["O", "2a", 0, 0, 0.9913], ["O", "4b", 0, 0.5, 0.2432], ["O", "4b", 0, 0.5, 0.4914], ["O", "8d", 0.2488, 0, 0.3715], ["O", "8d", 0.2488, 0, 0.1221], ["O", "8d", 0.2513, 0, 0.8718], ["O", "8d", 0.2582, 0, 0.6202]], "relaxed_in": "r²SCAN", "starting_structure": "an ordered model of a disordered alloy, made by putting other elements into a structure from the Materials Project or the Crystallography Open Database and relaxing it with the learned potential PET-OMat"}, "values": {"largest_longitudinal_e_C_per_m2": null, "largest_longitudinal_d_pC_per_N": null, "largest_shear_d_pC_per_N": null, "size_of_hydrostatic_d_pC_per_N": null, "largest_longitudinal_g_mV_m_per_N": null, "largest_thickness_coupling_k2_percent": null, "largest_shear_thickness_coupling_k2_percent": null, "largest_clamped_film_e31f_C_per_m2": null, "largest_harvesting_figure_GPa": null, "e_C_per_m2": null, "d_pC_per_N": null}, "ground_state": {"method": "r²SCAN", "program": "dft", "energy_above_hull_meV_per_atom": 6, "magnetic_order": "none"}, "notes_on_the_results": {"notes": ["No reliable coefficients were found. A vibration at Γ is imaginary, at 179i cm⁻¹, so in r²SCAN the crystal would distort, unless zero-point motion or heat holds it. The response to a strain is given only at a minimum. That vibration's kinetic energy is 52% Ti and 48% O. Moving the atoms along the vibration at 179i cm⁻¹ would lower the space group to Cm, or further, depending on how its components are combined."]}, "run_times": {"this_property": ["r²SCAN DFPT Γ-point phonons, permittivity and Born charges with their ground state (40 atoms, 32 k-points, 32-point k-mesh for the density and further k-points of its own for the field's response): 4.1 min on 16 vCPUs (AMD EPYC)."]}}